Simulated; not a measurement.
{"formula": "RhPS", "space_group": "P2_13", "property": "infrared spectrum", "method": {"name": "r²SCAN, from the harmonic vibrations at Γ and the Born charges", "program": "dft", "known_error": "In our tests of r²SCAN on 200 measured infrared and Raman lines of 41 crystals, half of the frequencies were within 1.6% and nine in ten within 7%, soft ones worst, but no intensity was compared with a measurement."}, "notes": ["By symmetry, the optical modes are 3A + 3E, seen in Raman spectra alone; and 8T, seen in both Raman and infrared spectra.", "Only a few kinds of bond are examined in naming a mode's motion, so it may also stretch others.", "The lines are at their harmonic, transverse frequencies. Stability away from Γ wasn't calculated. Intensities are areas, averaged over directions and for a mole of the formula as it's written. A relative one has the largest as 100, and is null where symmetry forbids the line. Only the main shares of the kinetic energy are given.", "The remaining notes are on the crystal's structure and ground state.", "The gap in r²SCAN is typically 20 to 30% too narrow, by our tests."], "structure": {"cell": {"a": 5.664}, "sites": [["Rh", "4a", 0.0065, 0.0065, 0.0065], ["P", "4a", 0.6097, 0.6097, 0.6097], ["S", "4a", 0.39, 0.39, 0.39]], "relaxed_in": "r²SCAN", "starting_structure": "a calculated one from the Materials Project"}, "values": {"infrared_active_lines": 8, "strongest_line_cm-1": 381, "its_intensity_km_per_mol": 410, "total_intensity_km_per_mol": 975, "highest_polar_longitudinal_frequency_cm-1": 473, "lines": [{"frequency_cm-1": 168, "symmetry": "A", "relative_intensity": null, "raman_active": true, "kinetic_energy": "Rh 80%"}, {"frequency_cm-1": 171, "symmetry": "T", "relative_intensity": 3, "raman_active": true, "kinetic_energy": "Rh 79%"}, {"frequency_cm-1": 183, "symmetry": "E", "relative_intensity": null, "raman_active": true, "kinetic_energy": "Rh 81%"}, {"frequency_cm-1": 225, "symmetry": "T", "relative_intensity": 3, "raman_active": true, "kinetic_energy": "Rh 97%"}, {"frequency_cm-1": 303, "symmetry": "A", "relative_intensity": null, "raman_active": true, "kinetic_energy": "S 42%, P 39%, Rh 20%"}, {"frequency_cm-1": 315, "symmetry": "T", "relative_intensity": 34, "raman_active": true, "kinetic_energy": "S 45%, P 35%, Rh 20%"}, {"frequency_cm-1": 330, "symmetry": "E", "relative_intensity": null, "raman_active": true, "kinetic_energy": "S 90%"}, {"frequency_cm-1": 337, "symmetry": "T", "relative_intensity": 8, "raman_active": true, "kinetic_energy": "S 92%"}, {"frequency_cm-1": 346, "symmetry": "T", "relative_intensity": 9, "raman_active": true, "kinetic_energy": "S 64%, Rh 18%, P 18%"}, {"frequency_cm-1": 365, "symmetry": "E", "relative_intensity": null, "raman_active": true, "kinetic_energy": "P 90%"}, {"frequency_cm-1": 381, "symmetry": "T", "relative_intensity": 100, "raman_active": true, "kinetic_energy": "P 80%, Rh 16%"}, {"frequency_cm-1": 415, "symmetry": "T", "relative_intensity": 47, "raman_active": true, "kinetic_energy": "P 80%, S 16%"}, {"frequency_cm-1": 437, "symmetry": "A", "relative_intensity": null, "raman_active": true, "kinetic_energy": "P 51%, S 49%", "motion": "stretches P–S"}, {"frequency_cm-1": 468, "symmetry": "T", "relative_intensity": 33, "raman_active": true, "kinetic_energy": "P 53%, S 47%", "motion": "stretches P–S"}]}, "ground_state": {"method": "r²SCAN", "program": "dft", "energy_above_hull_meV_per_atom": 17, "magnetic_order": "none"}, "notes_on_the_results": {"notes": ["The Born charges, as means over directions and each element's atoms, are −2.66 for Rh, 2.74 for P and −0.08 for S. A line's dipole needn't follow from the mean Born charges, since their principal values run from −3.74 to −2.12 for Rh and from −0.33 to 0.42 for S. A flat surface's strongest phonon polariton, at which the permittivity is −1, lies at 422 cm⁻¹, and most of its motion is that of lines of higher frequency than the one at 381 cm⁻¹.", "The remaining notes are on the crystal's structure and ground state.", "The crystal lies 17 meV per atom above another structure of this formula, one from Alexandria in space group Pca2_1."]}, "run_times": {"this_property": ["r²SCAN DFPT Γ-point phonons, permittivity and Born charges with their ground state (12 atoms, 5×5×5 k-mesh, further k-points of its own for the field's response): 28 s on 16 vCPUs (AMD EPYC)."]}}